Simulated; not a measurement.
{"formula": "BaCuSeF", "space_group": "P4/nmm", "property": "relaxed structure and ground state", "method": {"name": "r²SCAN", "program": "dft", "in_general": "The crystal is relaxed with density functional theory in a plane-wave PAW code, using r²SCAN, a meta-GGA functional, with spin. DFT starts from a learned potential's guess (PET-MAD or PET-OMat) where that lies near the starting structure, and from the starting structure too where the guess goes far. A few collinear magnetic orders are tried wherever a moment survives, and the relaxation keeps the starting symmetry unless such an order lowers it. All this is at 0 K, for perfectly ordered crystals, without zero-point energy, spin–orbit coupling, a Hubbard U or long-range dispersion forces."}, "structure": {"origin_choice": 2, "cell": {"a": 4.221, "c": 9.17}, "sites": [["Ba", "2c", 0.25, 0.25, 0.3288], ["Cu", "2a", 0.75, 0.25, 0], ["Se", "2c", 0.25, 0.25, 0.8483], ["F", "2b", 0.75, 0.25, 0.5]], "relaxed_in": "r²SCAN", "starting_structure": "a calculated one from the Materials Project", "before_relaxation": {"space_group": "P4/nmm", "origin_choice": 2, "cell": {"a": 4.264, "c": 9.247}, "sites": [["Ba", "2c", 0.25, 0.25, 0.3276], ["Cu", "2a", 0.75, 0.25, 0], ["Se", "2c", 0.25, 0.25, 0.8488], ["F", "2b", 0.75, 0.25, 0.5]]}}, "values": {"volume_Å3_per_atom": 20.43, "density_g_per_cm3": 6.07, "formation_energy_eV_per_atom": -2.252, "cohesive_energy_eV_per_atom": 4.59, "band_gap_eV": 1.73, "least_direct_gap_eV": 1.73, "magnetic_order": "none"}, "notes_on_the_results": {"notes": ["Relaxed BaCuSeF: space group P4/nmm, 8 atoms in the primitive cell, 20.43 Å³ per atom, 6.07 g/cm³", "Neighbours: Ba has 4 F at 2.63 Å and 4 Se at 3.40 Å [BaF₄Se₄ square antiprism]. Cu has 4 Se at 2.53 Å and 4 Cu at 2.99 Å [CuSe₄ tetrahedron]. Se has 4 Cu at 2.53 Å and 4 Ba at 3.40 Å. F has 4 Ba at 2.63 Å. The shortest Ba–Cu distance is 3.68 Å.", "Formation energy: −2.252 eV per atom, from bcc Ba (space group Im-3m), fcc Cu (space group Fm-3m), trigonal Se (space group P3_121) and F₂ molecules.", "Magnetism: no moments survive from a start with parallel spins.", "Band gap (r²SCAN): 1.73 eV, direct, at Γ."]}, "run_times": {"this_calculation": ["r²SCAN single point, 2 runs (8 atoms): 10 s (256 k-points) and 14 s (64 k-points, spin-polarised) on 4 vCPUs (AMD EPYC).", "r²SCAN relaxation (8 atoms, 64 k-points, 4 steps): 8 s on 4 vCPUs (AMD EPYC).", "r²SCAN single point with band energies, 2 runs (8 atoms, 64 k-points): 8 s (bands at 3 k-points) and 15 s (bands at 58 k-points) on 4 vCPUs (AMD EPYC).", "Together these used 3.7 vCPU-minutes."]}}